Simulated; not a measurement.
{"formula": "CoSe2", "space_group": "Pnnm", "property": "plasma frequency and Fermi velocity", "method": {"name": "r²SCAN", "program": "The DFT code and BoltzTraP2 26.3.1", "known_error": "In our tests on 28 metals, its plasma frequencies missed the measured ones by 13% in the median and were mostly too high, most of all in the magnets Fe and FeSn, at 1.7 and 2.6 times the measured."}, "notes": ["BoltzTraP2 interpolated the bands from 2196 irreducible k-points. The sums over the Fermi surface are at 300 K, without spin–orbit coupling. The plasma frequency is Drude's, unscreened. All electrons are taken to have one mean free path λ, which isn't calculated. Correlations that make electrons heavier are left out.", "These are the figures of the magnetic order that is given, and can change much with that order.", "The remaining notes are on the crystal's structure and ground state.", "Without a U, r²SCAN can turn an insulating sulfide or selenide with moments into a metal, as r²SCAN did GaV₄S₈ in our tests, though most such metals had no gap in HSE06 either.", "r²SCAN can give a metal moments that are too large, or that the real one lacks, and can choose the wrong order."], "caution": "Some of these results are doubtful; see the notes after them.", "structure": {"cell": {"a": 4.854, "b": 5.884, "c": 3.656}, "sites": [["Co", "2a", 0, 0, 0], ["Se", "4g", 0.2058, 0.375, 0]], "relaxed_in": "r²SCAN", "starting_structure": "a calculated one from the Materials Project"}, "values": {"plasma_frequency_eV": 3.01, "rms_fermi_velocity_1e5_m_per_s": 4.56, "resistivity_times_mean_free_path_1e-16_ohm_m2": 26.8, "lowest_plasma_frequency_eV": 2.63, "highest_plasma_frequency_eV": 3.22, "resistivity_times_mean_free_path_along_best_axis_1e-16_ohm_m2": 22.6, "resistivity_times_mean_free_path_along_worst_axis_1e-16_ohm_m2": 34.1, "spin_polarisation_of_current_percent": 100}, "ground_state": {"method": "r²SCAN", "program": "dft", "energy_above_hull_meV_per_atom": 0, "magnetic_order": "ferromagnetic"}, "notes_on_the_results": {"notes": ["The plasma frequency is 3.22 eV along c, 3.14 along b and 2.63 along a, with a root mean square of 3.01.", "The resistivity times λ is 22.6 × 10⁻¹⁶ Ω m² along b, 26.1 along c and 34.1 along a, with a harmonic mean of 26.8.", "The mean plasma frequency is 3.01 eV for the majority spin and 0.00 eV for the minority spin, which add in squares. In these sums the two spins have 0.29 and 0.00 states per eV and atom. With one relaxation time, the current's spin polarisation is 100%, in favour of the majority spin.", "A check of the slopes at some points suggests that the interpolation makes the plasma frequency about 3% too low."]}, "run_times": {"this_property": ["r²SCAN single point with band energies, 9 runs (6 atoms, 840 k-points, spin-polarised): from 18 s (bands at 138 k-points) to 76 s (bands at 732 k-points) on 16 vCPUs, summing to 5.8 min.", "BoltzTraP2, band interpolation and Boltzmann transport, 4 runs (6 atoms, 4 bands): from 6 s (315 irreducible k-points) to 30 s (2,196 irreducible k-points) on 4 vCPUs (AMD EPYC), summing to 51 s.", "Together these used 95 vCPU-minutes."]}}